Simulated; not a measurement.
{"property": "how strain changes a point defect's energies", "host": "fluorite-type CoSi2", "formula": "CoSi2", "defect": "Pt on a site of Co", "symbol": "Pt_Co", "method": "Plane-wave PAW DFT, in a supercell of 96 sites with 6×6×6 k-points, Methfessel–Paxton smearing of 0.2 eV and the defect's own symmetry, at 0 K and without vibrations, dispersion or spin–orbit coupling. It started on that site and was rattled and relaxed, and no other site was searched. PBEsol relaxed the atoms to 0.005 eV/Å without strain, and to 0.01 at each strain of the series. r²SCAN and RPBE each moved the atoms again, without strain. Each method has its own lattice and elastic constants, and its cutoff's middle is 390 eV in PBEsol, 570 eV in r²SCAN and 390 eV in RPBE. Each relaxed cell was searched for lower electronic states of that symmetry. A strained one starts from the unstrained structure and magnetic order, so another form may come lower under strain. Dipoles come from the stress less the perfect supercell's, averaged over the defect's own symmetry.", "known_error": "On about 4×4×4 k-points the main method (PBEsol, or RPBE in Fe, Co and Ni) missed 63 measured volumes of solutes and vacancies in elemental metals by just over 25% of their mean size on average, with every clear sign right, which narrowly fails a mark that was set beforehand. It was worst in iron and for both vacancies that were checked, whose contractions came out about twice the measured ones. No compound was checked. The series' departures from straight lines depend on the k-mesh, and are unsure.", "definitions": "Strain and stress are positive in tension. The conventional cell's a lies along x and its b in the plane of x and y, and tensors are listed as xx, yy, zz, yz, xz and xy. The elastic dipole is minus the formation energy's slope in the strain, with the atoms' chemical potentials fixed. The relaxation volume is that energy's slope in the pressure, where 1 Å³ is 6.24 meV/GPa. It's the crystal's change of volume at a fixed number of sites. An atom's listed neighbours are only its nearest, and may leave out bonds that are over about a tenth longer. Under biaxial strain the crystal is a film on the named plane with a free face, and under uniaxial stress a bar along the named direction with free sides, both by linear elasticity.", "notes": [], "host_crystal": {"space_group": "Fm-3m", "a_b_c_Å": {"PBEsol": [5.312, 5.312, 5.312], "r²SCAN": [5.315, 5.315, 5.315], "RPBE": [5.391, 5.391, 5.391]}, "volume_per_atom_Å3": {"PBEsol": 12.49, "r²SCAN": 12.51, "RPBE": 13.05}, "bulk_modulus_GPa": {"PBEsol": 194, "r²SCAN": 197, "RPBE": 171}, "elastic_constants_in_PBEsol_GPa": {"C11": 263, "C12": 160, "C44": 96}}, "structure_in_PBEsol": {"point_group_within_0.04_Å": "m-3m", "in_words": "One Pt has 8 Si at 2.45 Å, and lies on a site of Co, which in the perfect crystal has 8 neighbours at a mean 2.30 Å.", "nearest_atoms_Å": ["Pt 0.00 0.00 0.00", "Si 1.41 1.41 1.41", "Si -1.41 -1.41 -1.41", "Si 1.41 1.41 -1.41", "Si 1.41 -1.41 1.41", "Si -1.41 1.41 -1.41", "Si 1.41 -1.41 -1.41", "Si -1.41 -1.41 1.41", "Si -1.41 1.41 1.41"]}, "Bader_charges_and_volumes_in_PBEsol": "Pt -2.26 e and 22.9 Å³; the perfect host's Co -1.17 e and 13.5 Å³; the perfect host's Si +0.58 e and 12.0 Å³", "elastic_dipole_eV": {"PBEsol": [10.9, 10.9, 10.9, 0.0, 0.0, 0.0], "r²SCAN": [11.2, 11.2, 11.2, 0.0, 0.0, 0.0], "RPBE": [9.8, 9.8, 9.8, 0.0, 0.0, 0.0]}, "relaxation_volume_Å3": {"PBEsol": 9.0, "r²SCAN": 9.1, "RPBE": 9.2}, "slopes_of_the_formation_energy": {"meV_per_%_of_biaxial_strain": {"(0 0 1)": {"PBEsol": -85, "r²SCAN": -89, "RPBE": -74}}, "meV_per_%_of_strain_under_uniaxial_stress": {"[1 0 0]": {"PBEsol": -26, "r²SCAN": -28, "RPBE": -23}}}, "agreement_of_the_methods": "Each of the defect's volumes and slopes has 3 methods. Of the 3 that aren't close to zero, they agree on every sign, and their range is a median 17% of the largest size.", "series_in_PBEsol": {"hydrostatic_pressure": {"volume_change_%": [-1.5, 0.0, 1.5], "pressure_GPa": [3.02, 0.0, -2.81], "defect": {"change_in_formation_energy_meV": [168, 0, -160], "mean_distance_from_Pt_to_its_8_nearest_Si_Å": [2.436, 2.448, 2.46]}}, "biaxial_strain_on_(0 0 1)": {"strain_%": [-2.0, -1.0, 0.0, 1.0, 2.0], "stress_GPa": [-4.57, -2.27, 0.0, 2.28, 4.63], "volume_change_per_unit_strain": 0.78, "defect": {"change_in_formation_energy_meV": [163, 83, 0, -88, -182], "mean_distance_from_Pt_to_its_8_nearest_Si_Å": [2.439, 2.442, 2.448, 2.456, 2.463]}}, "uniaxial_stress_along_[1 0 0]": {"strain_%": [-1.0, 0.0, 1.0], "stress_GPa": [-1.47, 0.0, 1.36], "volume_change_per_unit_strain": 0.24, "defect": {"change_in_formation_energy_meV": [25, 0, -28], "mean_distance_from_Pt_to_its_8_nearest_Si_Å": [2.446, 2.448, 2.451]}}}, "run_times": ["PBEsol relaxation, in the DFT code (96 atoms): 26 s on 16 vCPUs (Intel Xeon).", "PBEsol relaxation and search for lower states of the perfect supercell, in the DFT code (96 atoms): 55 s on 16 vCPUs (AMD EPYC).", "PBEsol relaxation and search for lower states, in the DFT code (96 atoms): 171 s on 16 vCPUs (Intel Xeon).", "PBEsol relaxations and searches for lower states under strain of the perfect supercell, in the DFT code, 3 runs (96 atoms): 101 to 382 s each on 16 vCPUs (AMD EPYC).", "PBEsol relaxations and searches for lower states under strain, in the DFT code, 3 runs (96 atoms): 305 to 753 s each on 16 vCPUs (AMD EPYC, Intel Xeon).", "r²SCAN relaxation and search for lower states of the perfect supercell, in the DFT code (96 atoms): 144 s on 16 vCPUs (AMD EPYC).", "r²SCAN relaxation and search for lower states, in the DFT code (96 atoms): 486 s on 16 vCPUs (AMD EPYC).", "RPBE relaxation and search for lower states of the perfect supercell, in the DFT code (96 atoms): 84 s on 16 vCPUs (AMD EPYC).", "RPBE relaxation and search for lower states, in the DFT code (96 atoms): 186 s on 16 vCPUs (Intel Xeon)."]}